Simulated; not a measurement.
{"material": "amorphous Hf₀.₆Ga₀.₄O₁.₃₁N₀.₃₃ on SiGe₃", "family": "amorphous insulators on silicon, germanium and other cubic channels", "design": {"channel": "SiGe3", "host": "Hf", "guest": "Ga", "share": 0.4, "nitrogen": 0.2}, "what": "one periodic stack of amorphous Hf₀.₆Ga₀.₄O₁.₃₁N₀.₃₃ and SiGe₃(001), with two interfaces", "formula": "Ga20Hf30Ge64N20O76Si24", "method": "A stack is periodic, with two abrupt interfaces on SiGe₃(001), and has no native oxide, interlayer, hydrogen or fixed charge. The insulator has just enough extra anions to take the electrons of the faces' cut bonds. The channel is an unstrained, ordered cell of eight atoms, and not a random alloy. The insulator was melted and quenched between the faces by the learned potential PET-MAD, with every mass set to 25 u, under restraints that keep the channel whole, its back bonds free of anions, the anions apart and the film unpolarised. Then r²SCAN relaxed it for up to about eight steps at one k-point, with the channel's inner planes held, and lined up the two sides by the potentials at their atoms. The insulator's edges are medians over 6 cells of the glass alone, which PET-MAD quenched and r²SCAN relaxed. They are from PBE0 with 1/ε∞ of exact exchange, in one snapshot of PET-MAD's zero-point and 300 K vibrations. The channel's edges are HSE06's at r²SCAN's lattice, with the valence edge raised as spin–orbit coupling raises r²SCAN's. The code is our DFT code, but for the channel's lattice and spin–orbit shift and the glass's ε∞, which are VASP's.", "check_against_measurements": {"summary": "This method failed its check, against internal photoemission from one group on 12 channels and photoemission from seven groups on silicon. Between channels, a change in the insulator's conduction edge over the channel's valence edge was 0.68 eV off (root mean square), where 0.5 was allowed and predicting no change gives 0.70. A change of insulator was 0.69 eV off for electrons, against 0.64, and 0.87 for holes, against 0.92. Without silica, both were about twice as far off as predicting no change. Against internal photoemission, the conduction edges of insulators other than silica lay 0.5 eV too low on silicon, on average, and 0.5 eV too high on germanium. Barriers for holes were 0.7 eV too high on average, and Al₂O₃'s and HfO₂'s on silicon 0.9 to 2.3 eV too high. Nine of the alloy channels weren't compared, SiGe among them. The channel's gap, which the barrier for electrons subtracts, is unchecked, as are the density, the permittivity and the bonds.", "properties": {}}, "caveats": ["The potential feels no long-range field, and it sets where the ions near the interface end up, and so the interface's dipole. Melting eight pairs again in r²SCAN moved their mean barriers by up to 0.7 eV, and the standard errors leave that out.", "A stack has a gap if r²SCAN gives it over 0.3 eV at its one k-point. The others are averaged in, and the mean is unsound if they are the majority.", "By our own rule, a cell is partly crystallised if its cations' strongest Bragg peak is over half a perfect crystal's. Glassy ones have 0.15 to 0.4 of it, and some lie between.", "The hybrid's gaps of these glasses can miss those of real films by about 2 eV either way. Silica's is 9.9 eV against a measured 8.9 (Afanas'ev and Stesmans, 2000)."], "this_stack": {"electron_barrier_ev": 0.773, "hole_barrier_ev": 3.17, "r2scan_gap_at_one_k_point_ev": 0.895}, "mean_of_all_stacks": {"electron_barrier_ev": 1.472, "hole_barrier_ev": 2.472, "percent_with_a_gap": 80.0}, "partly_crystallised": false, "strongest_bragg_peak_of_the_cations": 0.219, "mean_atom_of_the_channel_faces": {"bonds_to_insulator_anions": 2.0, "bonds_to_insulator_cations": 0.062, "bonds_along_the_face": 0.0, "share_with_under_four_bonds": 0.0}, "largest_force_left_ev_angstrom": 0.074, "quench_ps": 14.4, "structure_from_learned_potential": {"lattice_angstrom": [[11.229, 0.0, 0.0], [0.0, 11.229, 0.0], [0.0, 0.0, 31.892]], "sites_fractional": [["Ge", 0.964, 0.9701, 0.4375], ["Ge", 0.2559, 0.241, 0.4419], ["Ge", 0.9555, 0.4599, 0.4332], ["Ge", 0.2509, 0.7557, 0.4408], ["Ge", 0.5296, 0.0387, 0.4473], ["Ge", 0.7447, 0.2505, 0.4421], ["Ge", 0.566, 0.5547, 0.4466], ["Ge", 0.7628, 0.7642, 0.4348], ["Ge", 0.384, 0.1245, 0.3961], ["Ge", 0.3801, 0.618, 0.4008], ["Ge", 0.865, 0.1234, 0.3949], ["Ge", 0.8714, 0.6231, 0.3912], ["Si", 0.1264, 0.3702, 0.3976], ["Si", 0.1249, 0.8779, 0.3965], ["Si", 0.6305, 0.3856, 0.3985], ["Si", 0.6234, 0.8887, 0.398], ["Si", 0.2512, 0.0002, 0.3539], ["Si", 0.2512, 0.4968, 0.3549], ["Si", 0.745, 0.9992, 0.3517], ["Si", 0.7468, 0.4978, 0.351], ["Ge", 0.0018, 0.2468, 0.3533], ["Ge", 0.0046, 0.7523, 0.3521], ["Ge", 0.5039, 0.2591, 0.3538], ["Ge", 0.4996, 0.7537, 0.3554], ["Ge", 0.1264, 0.1236, 0.3081], ["Ge", 0.3736, 0.3764, 0.3081], ["Ge", 0.1264, 0.6236, 0.3081], ["Ge", 0.3736, 0.8764, 0.3081], ["Ge", 0.6264, 0.1236, 0.3081], ["Ge", 0.8736, 0.3764, 0.3081], ["Ge", 0.6264, 0.6236, 0.3081], ["Ge", 0.8736, 0.8764, 0.3081], ["Ge", 0.0014, 0.9986, 0.2631], ["Ge", 0.2486, 0.2514, 0.2631], ["Ge", 0.0014, 0.4986, 0.2631], ["Ge", 0.2486, 0.7514, 0.2631], ["Ge", 0.5014, 0.9986, 0.2631], ["Ge", 0.7486, 0.2514, 0.2631], ["Ge", 0.5014, 0.4986, 0.2631], ["Ge", 0.7486, 0.7514, 0.2631], ["Ge", 0.3736, 0.1236, 0.2191], ["Ge", 0.3736, 0.6236, 0.2191], ["Ge", 0.8736, 0.1236, 0.2191], ["Ge", 0.8736, 0.6236, 0.2191], ["Si", 0.1264, 0.3764, 0.2191], ["Si", 0.1264, 0.8764, 0.2191], ["Si", 0.6264, 0.3764, 0.2191], ["Si", 0.6264, 0.8764, 0.2191], ["Si", 0.2486, 0.9986, 0.176], ["Si", 0.2486, 0.4986, 0.176], ["Si", 0.7486, 0.9986, 0.176], ["Si", 0.7486, 0.4986, 0.176], ["Ge", 0.0014, 0.2514, 0.176], ["Ge", 0.0014, 0.7514, 0.176], ["Ge", 0.5014, 0.2514, 0.176], ["Ge", 0.5014, 0.7514, 0.176], ["Ge", 0.1264, 0.1236, 0.132], ["Ge", 0.3736, 0.3764, 0.132], ["Ge", 0.1264, 0.6236, 0.132], ["Ge", 0.3736, 0.8764, 0.132], ["Ge", 0.6264, 0.1236, 0.132], ["Ge", 0.8736, 0.3764, 0.132], ["Ge", 0.6264, 0.6236, 0.132], ["Ge", 0.8736, 0.8764, 0.132], ["Ge", 0.9915, 0.0062, 0.0871], ["Ge", 0.2618, 0.2413, 0.0866], ["Ge", 0.0048, 0.4982, 0.086], ["Ge", 0.2452, 0.7521, 0.0832], ["Ge", 0.5043, 0.9975, 0.0861], ["Ge", 0.7521, 0.2511, 0.0839], ["Ge", 0.4972, 0.5038, 0.0869], ["Ge", 0.7518, 0.7502, 0.0884], ["Ge", 0.3928, 0.1215, 0.0376], ["Ge", 0.3669, 0.6144, 0.0381], ["Ge", 0.8711, 0.121, 0.0361], ["Ge", 0.881, 0.6345, 0.0437], ["Si", 0.1381, 0.3711, 0.0468], ["Si", 0.1144, 0.8888, 0.0434], ["Si", 0.6367, 0.3957, 0.0443], ["Si", 0.6318, 0.8726, 0.0446], ["Si", 0.2253, 0.0204, 0.0012], ["Si", 0.2681, 0.4566, 0.9965], ["Si", 0.7503, 0.975, 0.995], ["Si", 0.7423, 0.5362, 0.0008], ["Ge", 0.0409, 0.2324, 0.0004], ["Ge", 0.9685, 0.7862, 0.9971], ["Ge", 0.5074, 0.2958, 0.9961], ["Ge", 0.5254, 0.7272, 0.002], ["O", 0.0422, 0.6049, 0.8802], ["O", 0.337, 0.7252, 0.6308], ["O", 0.9384, 0.1554, 0.8354], ["O", 0.917, 0.4613, 0.7201], ["O", 0.6198, 0.1793, 0.8676], ["N", 0.4543, 0.0139, 0.5015], ["Ga", 0.1789, 0.1632, 0.627], ["Ga", 0.141, 0.6001, 0.5134], ["Hf", 0.3417, 0.4536, 0.7823], ["O", 0.026, 0.6259, 0.7892], ["O", 0.1052, 0.9164, 0.7555], ["O", 0.7972, 0.0815, 0.5544], ["N", 0.9628, 0.2828, 0.5435], ["Hf", 0.8689, 0.2166, 0.5945], ["N", 0.658, 0.4712, 0.8739], ["O", 0.1572, 0.0931, 0.8031], ["O", 0.5436, 0.1672, 0.6701], ["Ga", 0.6173, 0.0488, 0.9041], ["O", 0.5987, 0.2977, 0.9487], ["Ga", 0.3085, 0.7021, 0.8435], ["O", 0.1747, 0.1856, 0.8886], ["N", 0.8604, 0.9497, 0.7947], ["Ga", 0.0817, 0.753, 0.9014], ["O", 0.932, 0.5809, 0.6376], ["O", 0.2522, 0.9188, 0.9658], ["Hf", 0.7577, 0.1186, 0.8231], ["N", 0.3437, 0.0825, 0.7333], ["O", 0.0258, 0.6965, 0.9533], ["Hf", 0.9282, 0.1633, 0.6866], ["O", 0.6085, 0.0484, 0.792], ["Hf", 0.3274, 0.6717, 0.6908], ["O", 0.3783, 0.2941, 0.8808], ["O", 0.4729, 0.9174, 0.6641], ["O", 0.9618, 0.8497, 0.8811], ["O", 0.2457, 0.7841, 0.8914], ["N", 0.9258, 0.7364, 0.7233], ["Ga", 0.2427, 0.2199, 0.717], ["O", 0.6812, 0.9163, 0.6948], ["Ga", 0.6222, 0.5517, 0.7159], ["O", 0.0039, 0.3186, 0.9537], ["Hf", 0.5749, 0.8734, 0.8242], ["N", 0.4233, 0.2765, 0.7985], ["Hf", 0.8985, 0.443, 0.5246], ["O", 0.5117, 0.9369, 0.8798], ["Ga", 0.9962, 0.7002, 0.6711], ["O", 0.7022, 0.7423, 0.8427], ["Hf", 0.6664, 0.7114, 0.5325], ["O", 0.8286, 0.3143, 0.8915], ["O", 0.3361, 0.3644, 0.724], ["Hf", 0.5286, 0.3282, 0.8479], ["Hf", 0.1261, 0.7351, 0.7539], ["Ga", 0.3698, 0.8512, 0.5082], ["O", 0.3752, 0.8513, 0.4494], ["O", 0.9197, 0.0046, 0.714], ["N", 0.8739, 0.8538, 0.4642], ["N", 0.0151, 0.2016, 0.632], ["N", 0.8436, 0.3719, 0.4655], ["Hf", 0.7779, 0.3534, 0.7488], ["O", 0.2298, 0.7918, 0.8044], ["O", 0.6616, 0.8099, 0.7655], ["Ga", 0.3752, 0.4495, 0.5026], ["Ga", 0.8912, 0.593, 0.7539], ["O", 0.4469, 0.8786, 0.7794], ["N", 0.7535, 0.9835, 0.8726], ["Ga", 0.7114, 0.3924, 0.9252], ["O", 0.3205, 0.8901, 0.567], ["O", 0.9499, 0.0863, 0.9294], ["Ga", 0.8565, 0.449, 0.6638], ["O", 0.2247, 0.1566, 0.5692], ["O", 0.6357, 0.6209, 0.9826], ["Hf", 0.3606, 0.16, 0.5255], ["Hf", 0.8691, 0.926, 0.5261], ["N", 0.1703, 0.1482, 0.9795], ["Hf", 0.0747, 0.1437, 0.528], ["Ga", 0.4651, 0.1252, 0.7783], ["Hf", 0.3756, 0.8943, 0.9223], ["O", 0.1435, 0.673, 0.693], ["N", 0.6712, 0.666, 0.469], ["N", 0.2182, 0.7398, 0.4972], ["Ga", 0.5933, 0.606, 0.8465], ["O", 0.517, 0.5158, 0.4994], ["O", 0.254, 0.5528, 0.833], ["Hf", 0.9984, 0.0711, 0.775], ["O", 0.3811, 0.2982, 0.4807], ["Ga", 0.7895, 0.4034, 0.8439], ["Hf", 0.5284, 0.8348, 0.7238], ["Hf", 0.6188, 0.0655, 0.5339], ["Hf", 0.2721, 0.9577, 0.7808], ["O", 0.5969, 0.3841, 0.72], ["Hf", 0.6303, 0.0302, 0.6489], ["O", 0.3149, 0.8335, 0.7167], ["O", 0.1904, 0.3575, 0.8037], ["N", 0.2007, 0.1542, 0.4847], ["O", 0.0131, 0.5255, 0.4809], ["O", 0.0418, 0.9779, 0.5612], ["Hf", 0.0192, 0.4959, 0.9344], ["O", 0.0203, 0.5677, 0.5541], ["O", 0.5105, 0.4223, 0.63], ["O", 0.1767, 0.5024, 0.9593], ["O", 0.7317, 0.543, 0.7604], ["O", 0.402, 0.0761, 0.9313], ["N", 0.3645, 0.3565, 0.9747], ["Hf", 0.0795, 0.4902, 0.8304], ["O", 0.7956, 0.3788, 0.6094], ["O", 0.0386, 0.7769, 0.62], ["Ga", 0.3252, 0.9828, 0.6835], ["O", 0.5994, 0.6768, 0.5969], ["O", 0.9061, 0.4362, 0.8063], ["Hf", 0.6531, 0.5066, 0.6081], ["N", 0.5055, 0.6631, 0.7073], ["O", 0.4903, 0.7649, 0.537], ["O", 0.365, 0.0569, 0.8237], ["N", 0.2058, 0.0013, 0.6446], ["O", 0.844, 0.7666, 0.5581], ["O", 0.2373, 0.4727, 0.5249], ["O", 0.7923, 0.1028, 0.6419], ["O", 0.4775, 0.7918, 0.9543], ["O", 0.7488, 0.5396, 0.5507], ["Hf", 0.3001, 0.2147, 0.9353], ["O", 0.2784, 0.5996, 0.7499], ["Hf", 0.1623, 0.8958, 0.5978], ["Ga", 0.8706, 0.9519, 0.9181], ["O", 0.0818, 0.1849, 0.7247], ["O", 0.9712, 0.0451, 0.4885], ["Hf", 0.4658, 0.3192, 0.6777], ["O", 0.512, 0.1925, 0.5564], ["O", 0.2913, 0.2428, 0.6601], ["N", 0.8495, 0.8774, 0.9714], ["O", 0.6691, 0.0366, 0.9587], ["O", 0.853, 0.1885, 0.76], ["O", 0.6913, 0.8918, 0.5206], ["Hf", 0.2688, 0.2112, 0.8339], ["Ga", 0.9458, 0.6711, 0.5876], ["N", 0.651, 0.141, 0.4726], ["O", 0.6987, 0.3011, 0.8071], ["O", 0.5791, 0.9631, 0.5931], ["O", 0.7133, 0.5414, 0.6656], ["Ga", 0.8336, 0.8546, 0.8427], ["O", 0.0536, 0.3927, 0.8821], ["O", 0.4718, 0.7226, 0.8468], ["Hf", 0.9901, 0.2165, 0.8936], ["Hf", 0.4648, 0.8124, 0.5991], ["Hf", 0.8149, 0.8769, 0.7375], ["O", 0.8104, 0.2987, 0.6884], ["O", 0.8176, 0.4862, 0.9585], ["O", 0.4949, 0.4964, 0.814]]}, "structure_after_r2scan": {"lattice_angstrom": [[11.229, 0.0, 0.0], [0.0, 11.229, 0.0], [0.0, 0.0, 31.892]], "sites_fractional": [["Ge", 0.9614, 0.9659, 0.437], ["Ge", 0.2518, 0.2401, 0.4409], ["Ge", 0.9551, 0.4584, 0.4328], ["Ge", 0.25, 0.7537, 0.4398], ["Ge", 0.5272, 0.0367, 0.4458], ["Ge", 0.7445, 0.2477, 0.4415], ["Ge", 0.5645, 0.5499, 0.4465], ["Ge", 0.7608, 0.7608, 0.4342], ["Ge", 0.3816, 0.1254, 0.3959], ["Ge", 0.378, 0.6147, 0.4012], ["Ge", 0.8643, 0.1203, 0.395], ["Ge", 0.8711, 0.6216, 0.3912], ["Si", 0.1242, 0.3696, 0.3973], ["Si", 0.1244, 0.8769, 0.397], ["Si", 0.6318, 0.3845, 0.3988], ["Si", 0.6229, 0.887, 0.3983], ["Si", 0.2502, 0.9993, 0.3534], ["Si", 0.2507, 0.4955, 0.3542], ["Si", 0.7436, 0.9978, 0.3513], ["Si", 0.747, 0.4973, 0.3505], ["Ge", 0.0007, 0.2446, 0.3529], ["Ge", 0.0042, 0.7521, 0.3518], ["Ge", 0.5037, 0.2599, 0.3535], ["Ge", 0.4988, 0.7526, 0.3553], ["Ge", 0.1264, 0.1236, 0.3081], ["Ge", 0.3736, 0.3764, 0.3081], ["Ge", 0.1264, 0.6236, 0.3081], ["Ge", 0.3736, 0.8764, 0.3081], ["Ge", 0.6264, 0.1236, 0.3081], ["Ge", 0.8736, 0.3764, 0.3081], ["Ge", 0.6264, 0.6236, 0.3081], ["Ge", 0.8736, 0.8764, 0.3081], ["Ge", 0.0014, 0.9986, 0.2631], ["Ge", 0.2486, 0.2514, 0.2631], ["Ge", 0.0014, 0.4986, 0.2631], ["Ge", 0.2486, 0.7514, 0.2631], ["Ge", 0.5014, 0.9986, 0.2631], ["Ge", 0.7486, 0.2514, 0.2631], ["Ge", 0.5014, 0.4986, 0.2631], ["Ge", 0.7486, 0.7514, 0.2631], ["Ge", 0.3736, 0.1236, 0.2191], ["Ge", 0.3736, 0.6236, 0.2191], ["Ge", 0.8736, 0.1236, 0.2191], ["Ge", 0.8736, 0.6236, 0.2191], ["Si", 0.1264, 0.3764, 0.2191], ["Si", 0.1264, 0.8764, 0.2191], ["Si", 0.6264, 0.3764, 0.2191], ["Si", 0.6264, 0.8764, 0.2191], ["Si", 0.2486, 0.9986, 0.176], ["Si", 0.2486, 0.4986, 0.176], ["Si", 0.7486, 0.9986, 0.176], ["Si", 0.7486, 0.4986, 0.176], ["Ge", 0.0014, 0.2514, 0.176], ["Ge", 0.0014, 0.7514, 0.176], ["Ge", 0.5014, 0.2514, 0.176], ["Ge", 0.5014, 0.7514, 0.176], ["Ge", 0.1264, 0.1236, 0.132], ["Ge", 0.3736, 0.3764, 0.132], ["Ge", 0.1264, 0.6236, 0.132], ["Ge", 0.3736, 0.8764, 0.132], ["Ge", 0.6264, 0.1236, 0.132], ["Ge", 0.8736, 0.3764, 0.132], ["Ge", 0.6264, 0.6236, 0.132], ["Ge", 0.8736, 0.8764, 0.132], ["Ge", 0.9906, 0.0053, 0.0869], ["Ge", 0.2609, 0.2414, 0.0864], ["Ge", 0.0046, 0.4976, 0.0867], ["Ge", 0.2448, 0.7513, 0.0837], ["Ge", 0.5036, 0.9973, 0.0865], ["Ge", 0.7512, 0.2513, 0.0844], ["Ge", 0.4962, 0.5042, 0.0869], ["Ge", 0.7514, 0.7495, 0.0886], ["Ge", 0.3887, 0.1177, 0.0371], ["Ge", 0.3641, 0.6138, 0.0373], ["Ge", 0.8676, 0.1206, 0.0357], ["Ge", 0.8793, 0.6303, 0.0435], ["Si", 0.1347, 0.3699, 0.0465], ["Si", 0.1135, 0.8856, 0.0434], ["Si", 0.6334, 0.3928, 0.0443], ["Si", 0.6299, 0.8719, 0.045], ["Si", 0.2219, 0.0184, 0.001], ["Si", 0.2637, 0.4551, 0.9965], ["Si", 0.7489, 0.9725, 0.9957], ["Si", 0.7374, 0.5347, 0.001], ["Ge", 0.0376, 0.2307, 0.0007], ["Ge", 0.9662, 0.7828, 0.9978], ["Ge", 0.5024, 0.2929, 0.9969], ["Ge", 0.5234, 0.7278, 0.003], ["O", 0.0404, 0.6021, 0.8799], ["O", 0.3257, 0.7278, 0.63], ["O", 0.9336, 0.1494, 0.836], ["O", 0.9121, 0.4586, 0.7197], ["O", 0.6138, 0.1736, 0.8677], ["N", 0.4527, 0.0116, 0.5005], ["Ga", 0.1765, 0.156, 0.6255], ["Ga", 0.1388, 0.598, 0.5126], ["Hf", 0.3354, 0.4484, 0.7818], ["O", 0.0197, 0.6214, 0.7892], ["O", 0.1004, 0.9099, 0.7556], ["O", 0.7944, 0.0776, 0.5539], ["N", 0.9593, 0.2786, 0.5434], ["Hf", 0.865, 0.2128, 0.5932], ["N", 0.6516, 0.4656, 0.8736], ["O", 0.1518, 0.0882, 0.8027], ["O", 0.5403, 0.1614, 0.6694], ["Ga", 0.6126, 0.0429, 0.9043], ["O", 0.593, 0.2943, 0.9491], ["Ga", 0.3035, 0.6966, 0.8435], ["O", 0.1688, 0.1861, 0.8886], ["N", 0.8549, 0.9446, 0.7947], ["Ga", 0.0778, 0.7494, 0.9014], ["O", 0.9257, 0.5757, 0.6375], ["O", 0.2473, 0.9181, 0.9649], ["Hf", 0.7538, 0.1138, 0.8233], ["N", 0.3383, 0.0769, 0.733], ["O", 0.0216, 0.6928, 0.9533], ["Hf", 0.9251, 0.155, 0.685], ["O", 0.6038, 0.0431, 0.7924], ["Hf", 0.3197, 0.6662, 0.6892], ["O", 0.3744, 0.2888, 0.8805], ["O", 0.4683, 0.9119, 0.6642], ["O", 0.9574, 0.8459, 0.8814], ["O", 0.2421, 0.7798, 0.8912], ["N", 0.9203, 0.7318, 0.7233], ["Ga", 0.2388, 0.2146, 0.7162], ["O", 0.676, 0.9111, 0.6945], ["Ga", 0.616, 0.5447, 0.7159], ["O", 0.998, 0.3172, 0.9538], ["Hf", 0.5694, 0.8672, 0.824], ["N", 0.4174, 0.2705, 0.7983], ["Hf", 0.8977, 0.4397, 0.524], ["O", 0.5075, 0.9314, 0.8797], ["Ga", 0.9897, 0.6961, 0.6707], ["O", 0.697, 0.7371, 0.8422], ["Hf", 0.663, 0.7075, 0.5316], ["O", 0.8208, 0.3068, 0.8912], ["O", 0.3319, 0.3587, 0.7235], ["Hf", 0.5244, 0.3219, 0.8476], ["Hf", 0.1218, 0.7283, 0.7537], ["Ga", 0.3691, 0.8488, 0.507], ["O", 0.376, 0.8472, 0.4488], ["O", 0.9146, 0.9993, 0.7144], ["N", 0.8725, 0.8492, 0.4641], ["N", 0.0121, 0.1925, 0.6304], ["N", 0.8444, 0.3698, 0.4652], ["Hf", 0.776, 0.3477, 0.749], ["O", 0.226, 0.7855, 0.8039], ["O", 0.6555, 0.8047, 0.765], ["Ga", 0.3741, 0.4496, 0.5009], ["Ga", 0.8852, 0.5886, 0.7538], ["O", 0.4419, 0.8747, 0.7788], ["N", 0.7493, 0.9782, 0.8727], ["Ga", 0.7059, 0.3866, 0.9251], ["O", 0.3185, 0.8865, 0.5659], ["O", 0.943, 0.083, 0.9295], ["Ga", 0.8508, 0.4442, 0.6635], ["O", 0.2237, 0.152, 0.5681], ["O", 0.6335, 0.6223, 0.9831], ["Hf", 0.3588, 0.1585, 0.5238], ["Hf", 0.8677, 0.9214, 0.5255], ["N", 0.1649, 0.1453, 0.979], ["Hf", 0.0722, 0.1388, 0.5274], ["Ga", 0.4594, 0.1184, 0.7784], ["Hf", 0.3711, 0.8904, 0.9223], ["O", 0.1366, 0.6674, 0.6927], ["N", 0.6671, 0.6638, 0.4686], ["N", 0.2161, 0.7381, 0.4965], ["Ga", 0.5884, 0.6002, 0.8456], ["O", 0.519, 0.5101, 0.4999], ["O", 0.2484, 0.5478, 0.8327], ["Hf", 0.9929, 0.0656, 0.7748], ["O", 0.3778, 0.2975, 0.4791], ["Ga", 0.7839, 0.3982, 0.8439], ["Hf", 0.5228, 0.828, 0.7233], ["Hf", 0.617, 0.0618, 0.5322], ["Hf", 0.2661, 0.9524, 0.7805], ["O", 0.5931, 0.3769, 0.7195], ["Hf", 0.6265, 0.024, 0.6483], ["O", 0.3104, 0.8259, 0.7163], ["O", 0.1853, 0.3526, 0.8043], ["N", 0.197, 0.1531, 0.4841], ["O", 0.0125, 0.5226, 0.4808], ["O", 0.0424, 0.9699, 0.5604], ["Hf", 0.0139, 0.4938, 0.9346], ["O", 0.0197, 0.5628, 0.5541], ["O", 0.5069, 0.4172, 0.63], ["O", 0.1727, 0.4987, 0.9586], ["O", 0.7262, 0.5381, 0.7605], ["O", 0.3978, 0.073, 0.9313], ["N", 0.3593, 0.3535, 0.9751], ["Hf", 0.0733, 0.4856, 0.8305], ["O", 0.7902, 0.3721, 0.6099], ["O", 0.033, 0.7715, 0.6195], ["Ga", 0.3206, 0.9764, 0.6831], ["O", 0.5924, 0.6712, 0.5965], ["O", 0.9002, 0.4295, 0.8058], ["Hf", 0.6483, 0.5027, 0.6077], ["N", 0.4981, 0.656, 0.7068], ["O", 0.4875, 0.7608, 0.5363], ["O", 0.3593, 0.0506, 0.8236], ["N", 0.2021, 0.994, 0.6436], ["O", 0.8412, 0.7617, 0.5574], ["O", 0.2376, 0.4726, 0.5244], ["O", 0.7881, 0.0972, 0.6416], ["O", 0.4734, 0.7913, 0.9549], ["O", 0.7477, 0.5354, 0.551], ["Hf", 0.2967, 0.2122, 0.9354], ["O", 0.2705, 0.5929, 0.7489], ["Hf", 0.1612, 0.8864, 0.597], ["Ga", 0.8652, 0.9472, 0.9188], ["O", 0.0775, 0.1794, 0.7238], ["O", 0.9675, 0.0425, 0.488], ["Hf", 0.462, 0.3129, 0.6769], ["O", 0.5088, 0.1877, 0.5557], ["O", 0.2876, 0.2364, 0.6593], ["N", 0.8475, 0.8742, 0.9724], ["O", 0.6682, 0.0314, 0.9585], ["O", 0.8468, 0.1827, 0.761], ["O", 0.6894, 0.8876, 0.52], ["Hf", 0.2629, 0.2059, 0.8339], ["Ga", 0.9404, 0.664, 0.5871], ["N", 0.6485, 0.1385, 0.472], ["O", 0.6934, 0.2957, 0.8072], ["O", 0.5756, 0.9569, 0.593], ["O", 0.7074, 0.5366, 0.6655], ["Ga", 0.8291, 0.8497, 0.8428], ["O", 0.0418, 0.3909, 0.882], ["O", 0.4667, 0.7173, 0.8459], ["Hf", 0.9846, 0.2124, 0.8941], ["Hf", 0.4605, 0.8086, 0.5979], ["Hf", 0.809, 0.8721, 0.7372], ["O", 0.8117, 0.2932, 0.6888], ["O", 0.8105, 0.4834, 0.9582], ["O", 0.4886, 0.4918, 0.8135]]}, "definitions": "The barrier for holes is the channel's valence edge less the insulator's, and that for electrons is the insulator's conduction edge less the channel's. By our own rule, the glass's valence edge passes over one filled level for every 20 anions, which in oxides usually puts it 0.2 to 0.7 eV under the highest, and with nitrogen can put it further. Its conduction edge passes over up to as many empty levels that are spread over fewer than ten atoms.", "run_times": ["r²SCAN and HSE06 on the channel's crystal in our DFT code (8 atoms): 227 s on 16 vCPUs (AMD EPYC).", "melt, quench and vibrations of the glass with PET-MAD, 6 runs (111 atoms): 2,566 to 2,817 s each on 4 vCPUs (AMD EPYC).", "r²SCAN relaxation of the glass in our DFT code, 6 runs (111 atoms): 269 to 563 s each on 16 vCPUs (Intel Xeon).", "levels of the glass in our DFT code, once with HSE06 and twice with dielectric-dependent PBE0, 6 runs (111 atoms): 562 to 1,971 s each on 16 vCPUs (AMD EPYC, Intel Xeon).", "melt and quench of the insulator on the channel with PET-MAD, 10 runs (234 atoms): 427 to 1,447 s each on 16 vCPUs (AMD EPYC, Intel Xeon).", "r²SCAN relaxation of the stack in our DFT code, 10 runs (234 atoms): 236 to 748 s each on 16 vCPUs (AMD EPYC, Intel Xeon)."]}